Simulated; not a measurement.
{"formula": "MnSnF6", "space_group": "P312", "property": "a calculation that gave no result", "of": {"calculation": "magnetocrystalline anisotropy", "settings": {"functional": "r2SCAN", "self-consistent": false}}, "method": {"name": "magnetocrystalline anisotropy, for the crystal as relaxed in r²SCAN+U (U = 1.7 eV on Mn)", "program": "dft"}, "notes": ["The remaining notes are on the crystal's structure and ground state.", "In our tests on five chlorides and bromides, the gap in r²SCAN with a U was up to 1.5 eV too narrow. We have tested no fluoride, whose gap may be several eV too narrow.", "r²SCAN+U can choose the wrong magnetic order, or give one to a crystal that really has none."], "caution": "The crystal's structure or ground state is in some doubt; see the notes after the results.", "structure": {"cell": {"a": 5.081, "c": 4.893}, "sites": [["Mn", "1a", 0, 0, 0], ["Sn", "1d", "1/3", "2/3", 0.5], ["F", "6l", 0.0271, 0.3455, 0.2614]], "relaxed_in": "r²SCAN+U (U = 1.7 eV on Mn)", "starting_structure": "a calculated one from the Alexandria database"}, "ground_state": {"method": "r²SCAN+U", "program": "dft", "energy_above_hull_meV_per_atom": 8, "magnetic_order": "antiferromagnetic"}, "notes_on_the_results": {"notes": ["The anisotropy is not settled, since the spins' response to spin–orbit coupling comes out unstable. An unstable response may be the method's fault, or the calculated collinear order may be no minimum.", "The remaining notes are on the crystal's structure and ground state.", "The crystal lies 8 meV per atom above another structure of this formula, one from the Materials Project in space group R-3."]}, "run_times": {"this_calculation": ["r²SCAN single point with force-theorem magnetic anisotropy, stopped by an error, 3 runs (32 atoms, 30 k-points, spin-polarised): 63 s to 5.8 min each on 16 vCPUs, summing to 8.8 min."]}}